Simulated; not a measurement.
{"material": "amorphous SiO₂/largely crystalline HfO₂ with an oxide layer of 50% Ba and 50% Rb", "family": "dipole layers between amorphous silica and largely crystalline hafnia", "design": {"dopant": "Ba", "codopant": "Rb", "share": 50}, "added_cations_1e14_per_cm2": {"Ba": 3.63, "Rb": 3.63}, "method": "Learned potentials made this structure. NEP89 quenched the two films, and PET-MAD relaxed them, and then, with every mass set to 25 u, melted the middle of the stack at 5000 K, held it at 3200 K for 4.5 ps, cooled it to 1400 K in 9 ps and then to 100 K, and relaxed it. r²SCAN at 500 eV (PAW, Γ point, dipole correction) then relaxed it for up to 12 steps, towards 0.12 eV/Å. Atoms tagged 0 stayed where the potentials put them, and those tagged 2 moved as one body. The undoped stacks' and crystalline oxides' values were calculated beforehand in the DFT code, with the same PAW files. A threshold shift is the vacuum step of a blank, which is the same stack with a layer of HfO₂, less this stack's.", "check_against_measurements": "This method missed its check: for six elements, differences between mean shifts were 0.32 V off, where 0.25 was allowed and predicting no change gives 0.44. That supports a large change's direction, and not its size. The other quantities are unchecked. No measured shift was compared for Ba. No measured shift was compared for Rb.", "limits": "There is no silicon channel, gate metal or fixed charge, and the layer was put at the interface by hand. The potentials have no explicit long-range electrostatics. PET-MAD's energies favour large dipoles more than r²SCAN's do, so it probably exaggerates differences between layers. The slab's free faces can set its gap. The melt's height is fixed by an assumed volume for each oxide, which the added thickness mostly repeats.", "note": "This is one small glass. Its step scatters from glass to glass by 0.6 to 1.2 V, depending on the layer, so only the mean of many is a prediction. A state's shares are as the DFT code divides it among the atoms, and another division would give other shares.", "zero_of_the_shifts": "The blank only adds HfO₂ to HfO₂, which should shift nothing, yet its vacuum step lies 0.26 ± 0.05 V from that of the stack with no layer, for an unknown cause. So the zero of these shifts is unsure by about that much, and those from the blank were mostly more negative than the measured ones.", "threshold_shift_of_all_cells_V": {"mean": -1.64, "standard_error": 0.106, "cells": 126, "mean_from_the_stack_with_no_layer": -1.378}, "r2SCAN": {"vacuum_step_hafnia_less_silica_eV": 0.004, "slab_gap_eV": 3.886, "highest_filled_state_shares": {"O": 0.93, "Si": 0.03, "Hf": 0.0, "Rb": 0.02, "Ba": 0.02}, "lowest_empty_state_shares": {"O": 0.69, "Si": 0.24, "Hf": 0.01, "Rb": 0.05, "Ba": 0.01}, "threshold_shift_V": -1.399, "largest_force_left_eV_per_angstrom": 0.169, "dopants": {"Ba": {"effective_coordination_number": 5.88, "oxygen_bond_angstrom": 2.717, "share_of_its_oxygens_on_Si": 0.58, "share_of_its_oxygens_on_Hf": 0.47}, "Rb": {"effective_coordination_number": 5.29, "oxygen_bond_angstrom": 2.919, "share_of_its_oxygens_on_Si": 0.8, "share_of_its_oxygens_on_Hf": 0.3}}, "Si_O_Si_bridges": 43, "oxygens_on_one_Si": 11, "O_O_bonds": 0}, "structure_from_the_learned_potentials": {"cell_angstrom": [10.5, 10.5, 30.0], "elements": "O O Si O Si O O O O O Si Si O O O O O O O Si O O Si O O O O O Si O O O O Si O Si O Si O O Si O O O Si O O O Si O Si Si Si Si Si O O O O O O O O O Si Si Si Si O Si O Si O O O Hf O O O O O O O Hf Hf O O O O O Hf Hf O O O O O O Hf Hf O O Hf O Hf O O Hf Hf O Hf Hf O O Hf O Hf O O Hf O O O O O O Hf O Hf O O Hf O O O Hf O Hf Hf O O Hf Hf O Rb Ba O Ba O Rb Ba Rb Rb O O O Ba O", "tags": "11101100100001111100010011001010101110101001101101000000001100000111111121221212111222211121221111211111122112211222122221212222112211121122211211111111111111", "positions_angstrom": [[3.651, 1.747, 12.819], [10.237, 4.009, 9.601], [1.28, 0.649, 9.602], [2.556, 7.418, 8.963], [2.354, 0.905, 12.651], [7.497, 10.064, 14.195], [2.048, 0.667, 8.136], [3.734, 3.728, 6.203], [1.266, 9.601, 10.089], [0.396, 8.59, 7.919], [4.088, 7.032, 8.613], [5.14, 9.681, 7.084], [4.251, 5.845, 7.526], [1.219, 1.02, 13.843], [1.167, 1.729, 16.639], [6.268, 4.509, 12.748], [0.321, 7.265, 10.225], [0.445, 6.031, 12.454], [7.866, 5.01, 7.814], [4.957, 4.532, 6.887], [5.914, 10.472, 8.286], [8.168, 0.05, 9.629], [1.022, 4.642, 8.777], [4.654, 8.32, 7.823], [8.825, 2.286, 10.968], [6.591, 8.918, 10.498], [7.579, 8.41, 8.115], [7.849, 2.363, 8.553], [9.642, 3.73, 11.097], [9.134, 9.117, 6.042], [0.078, 3.559, 12.391], [1.551, 3.405, 7.865], [6.73, 4.246, 10.136], [1.189, 8.236, 9.267], [2.59, 9.73, 12.695], [1.302, 6.358, 11.162], [4.162, 8.992, 10.575], [7.139, 3.821, 8.633], [9.065, 5.081, 14.168], [9.204, 5.132, 5.671], [0.024, 4.83, 13.529], [6.347, 9.361, 6.009], [3.873, 10.435, 6.411], [1.863, 5.179, 10.104], [3.417, 8.584, 11.926], [7.524, 7.031, 5.928], [6.791, 6.731, 11.525], [1.807, 1.292, 11.013], [2.306, 0.413, 6.553], [4.815, 7.909, 12.571], [7.704, 5.474, 6.265], [7.001, 9.549, 9.109], [0.225, 5.644, 6.058], [2.143, 3.384, 6.323], [7.676, 8.526, 6.489], [5.615, 3.677, 8.104], [6.231, 4.824, 5.859], [2.024, 1.841, 5.819], [4.943, 6.671, 9.918], [10.352, 1.25, 9.138], [0.423, 7.21, 5.602], [0.58, 5.734, 7.652], [1.295, 9.807, 5.887], [1.266, 4.502, 5.494], [0.193, 8.676, 6.327], [5.544, 7.777, 11.013], [7.027, 5.118, 11.499], [8.818, 1.501, 9.536], [8.649, 4.931, 11.466], [6.762, 0.065, 15.535], [0.014, 10.038, 15.692], [0.352, 1.114, 15.298], [9.336, 6.73, 22.671], [5.668, 5.095, 18.749], [7.586, 9.482, 24.445], [5.839, 8.193, 24.065], [4.007, 10.372, 20.856], [2.341, 4.21, 22.482], [2.704, 7.851, 19.302], [4.09, 1.8, 24.504], [6.126, 1.548, 15.51], [7.79, 10.486, 16.887], [9.731, 10.462, 18.617], [9.342, 2.951, 24.07], [0.588, 0.366, 22.971], [5.844, 4.201, 22.485], [0.592, 1.8, 24.498], [5.947, 10.414, 18.638], [0.519, 0.214, 20.802], [7.75, 2.698, 20.47], [9.337, 8.194, 24.064], [9.372, 9.382, 20.343], [4.084, 9.484, 24.439], [7.588, 7.042, 24.492], [6.297, 2.62, 18.448], [2.25, 0.184, 18.702], [4.065, 5.522, 20.868], [7.906, 7.802, 16.434], [7.588, 5.611, 22.965], [7.692, 1.394, 18.847], [7.619, 0.064, 20.76], [0.99, 2.904, 19.875], [5.773, 9.615, 20.42], [4.116, 2.941, 20.114], [2.194, 9.497, 20.295], [4.085, 7.044, 24.491], [4.088, 4.239, 24.437], [2.549, 4.076, 20.403], [0.65, 1.415, 18.62], [0.584, 9.485, 24.436], [4.086, 5.613, 22.965], [6.39, 8.524, 17.608], [7.658, 5.211, 20.837], [7.592, 1.798, 24.506], [4.089, 0.366, 22.977], [0.59, 4.24, 24.433], [4.278, 6.444, 18.922], [5.842, 9.452, 22.487], [2.339, 6.732, 22.667], [5.842, 2.948, 24.072], [2.341, 1.48, 22.683], [0.422, 8.143, 20.406], [5.838, 6.726, 22.675], [9.732, 5.396, 18.803], [2.336, 9.456, 22.481], [9.34, 4.205, 22.482], [2.341, 2.952, 24.067], [5.841, 1.477, 22.69], [9.383, 9.003, 17.07], [9.329, 2.561, 18.484], [9.339, 1.48, 22.686], [7.59, 0.363, 22.978], [0.655, 5.344, 20.885], [8.202, 8.539, 18.943], [5.592, 7.897, 19.59], [2.337, 8.196, 24.061], [4.922, 7.227, 17.167], [5.997, 3.866, 20.201], [0.587, 5.615, 22.96], [7.593, 4.238, 24.44], [9.332, 9.455, 22.485], [9.304, 4.133, 20.279], [0.828, 6.599, 19.142], [0.589, 7.044, 24.487], [4.716, 1.787, 10.296], [4.298, 1.676, 17.377], [9.595, 2.051, 15.073], [7.596, 2.439, 13.661], [1.158, 4.658, 14.618], [2.652, 8.681, 16.168], [9.95, 4.298, 16.499], [3.524, 4.362, 13.334], [9.783, 9.279, 12.746], [2.5, 7.247, 11.767], [2.432, 5.296, 18.716], [0.306, 7.676, 17.514], [6.768, 7.107, 14.304], [5.578, 9.494, 15.995]]}, "structure_after_r2SCAN": {"cell_angstrom": [10.5, 10.5, 30.0], "elements": "O O Si O Si O O O O O Si Si O O O O O O O Si O O Si O O O O O Si O O O O Si O Si O Si O O Si O O O Si O O O Si O Si Si Si Si Si O O O O O O O O O Si Si Si Si O Si O Si O O O Hf O O O O O O O Hf Hf O O O O O Hf Hf O O O O O O Hf Hf O O Hf O Hf O O Hf Hf O Hf Hf O O Hf O Hf O O Hf O O O O O O Hf O Hf O O Hf O O O Hf O Hf Hf O O Hf Hf O Rb Ba O Ba O Rb Ba Rb Rb O O O Ba O", "tags": "11101100100001111100010011001010101110101001101101000000001100000111111121221212111222211121221111211111122112211222122221212222112211121122211211111111111111", "positions_angstrom": [[3.87, 1.698, 12.737], [10.253, 4.005, 9.592], [1.314, 0.649, 9.599], [2.556, 7.418, 8.963], [2.546, 0.906, 12.536], [8.133, 9.84, 13.968], [2.048, 0.667, 8.136], [3.734, 3.728, 6.203], [1.263, 9.604, 10.085], [0.396, 8.59, 7.919], [4.088, 7.032, 8.613], [5.14, 9.681, 7.084], [4.251, 5.845, 7.526], [1.398, 1.084, 13.671], [1.986, 1.373, 16.404], [6.442, 4.314, 12.808], [0.369, 7.24, 10.256], [0.576, 5.909, 12.481], [7.866, 5.01, 7.814], [4.957, 4.532, 6.887], [5.914, 10.472, 8.286], [8.158, 0.06, 9.618], [1.022, 4.642, 8.777], [4.654, 8.32, 7.823], [8.846, 2.292, 10.947], [6.655, 8.824, 10.473], [7.579, 8.41, 8.115], [7.849, 2.363, 8.553], [9.688, 3.721, 11.093], [9.134, 9.117, 6.042], [0.129, 3.468, 12.37], [1.551, 3.405, 7.865], [6.758, 4.185, 10.149], [1.189, 8.236, 9.267], [2.74, 9.741, 12.629], [1.376, 6.318, 11.169], [4.235, 8.916, 10.526], [7.139, 3.821, 8.633], [9.168, 4.894, 14.133], [9.204, 5.132, 5.671], [0.164, 4.698, 13.563], [6.347, 9.361, 6.009], [3.873, 10.435, 6.411], [1.901, 5.165, 10.073], [3.52, 8.549, 11.898], [7.524, 7.031, 5.928], [6.785, 6.6, 11.53], [1.964, 1.298, 10.94], [2.306, 0.413, 6.553], [4.892, 7.873, 12.556], [7.704, 5.474, 6.265], [7.001, 9.549, 9.109], [0.225, 5.644, 6.058], [2.143, 3.384, 6.323], [7.676, 8.526, 6.489], [5.615, 3.677, 8.104], [6.231, 4.824, 5.859], [2.024, 1.841, 5.819], [4.971, 6.618, 9.884], [10.371, 1.242, 9.166], [0.423, 7.21, 5.602], [0.58, 5.734, 7.652], [1.295, 9.807, 5.887], [1.266, 4.502, 5.494], [0.193, 8.676, 6.327], [5.605, 7.69, 11.0], [7.075, 5.001, 11.534], [8.827, 1.497, 9.528], [8.706, 4.928, 11.447], [7.59, -0.284, 15.422], [0.751, 9.77, 15.497], [0.868, 0.913, 15.244], [10.526, 6.2, 22.472], [6.924, 4.707, 18.482], [8.776, 8.953, 24.245], [7.029, 7.664, 23.865], [5.165, 9.852, 20.63], [3.53, 3.68, 22.282], [3.853, 7.378, 19.05], [5.28, 1.27, 24.304], [6.917, 1.18, 15.528], [8.69, 9.936, 16.669], [10.723, 10.08, 18.43], [10.532, 2.422, 23.87], [1.778, -0.164, 22.771], [7.034, 3.672, 22.285], [1.782, 1.27, 24.299], [7.101, 10.049, 18.557], [1.658, -0.314, 20.6], [8.816, 2.218, 20.417], [10.527, 7.665, 23.864], [10.534, 8.891, 20.149], [5.273, 8.955, 24.24], [8.777, 6.513, 24.292], [7.543, 2.262, 18.253], [3.272, -0.319, 18.447], [5.31, 5.026, 20.623], [8.9, 7.337, 16.221], [8.778, 5.081, 22.765], [8.827, 0.968, 18.826], [8.798, -0.447, 20.614], [2.305, 2.371, 19.622], [6.946, 9.103, 20.252], [5.312, 2.495, 19.898], [3.335, 9.01, 20.066], [5.275, 6.515, 24.291], [5.278, 3.71, 24.237], [3.718, 3.633, 20.197], [1.705, 0.989, 18.364], [1.774, 8.956, 24.236], [5.276, 5.084, 22.765], [7.443, 8.129, 17.411], [8.856, 4.758, 20.614], [8.782, 1.268, 24.306], [5.278, -0.164, 22.777], [1.78, 3.711, 24.233], [5.422, 5.963, 18.637], [7.032, 8.923, 22.287], [3.529, 6.203, 22.467], [7.032, 2.419, 23.872], [3.531, 0.951, 22.483], [1.571, 7.634, 20.155], [7.028, 6.197, 22.475], [10.887, 4.933, 18.601], [3.525, 8.926, 22.282], [10.53, 3.676, 22.282], [3.531, 2.422, 23.868], [7.031, 0.948, 22.49], [10.37, 8.561, 16.886], [10.456, 2.19, 18.508], [10.529, 0.951, 22.486], [8.78, -0.166, 22.778], [1.847, 4.836, 20.651], [9.282, 8.098, 18.746], [6.674, 7.454, 19.311], [3.527, 7.667, 23.861], [6.017, 6.737, 16.865], [7.151, 3.482, 20.007], [1.777, 5.086, 22.76], [8.782, 3.709, 24.24], [10.522, 8.926, 22.285], [10.489, 3.669, 20.11], [1.978, 6.132, 18.845], [1.778, 6.515, 24.287], [4.842, 1.914, 10.298], [5.352, 1.237, 17.529], [10.03, 1.761, 15.351], [8.093, 2.248, 13.635], [1.223, 4.483, 14.699], [3.601, 8.516, 15.973], [9.663, 4.107, 16.583], [3.813, 3.877, 14.257], [10.342, 8.977, 12.786], [2.526, 7.267, 11.767], [3.618, 4.823, 18.477], [1.379, 7.319, 17.314], [7.218, 6.893, 14.234], [6.446, 9.106, 15.904]]}, "run_times": ["melt and quench of 2 cells with the learned potential PET-MAD, 64 runs (158 atoms): 2,030 to 7,822 s each on 4 vCPUs (AMD EPYC, Intel Xeon).", "r²SCAN relaxation, 126 runs (158 atoms): 132 to 1,208 s each on 16 vCPUs (AMD EPYC, Intel Xeon).", "HSE06 single point, 4 runs (158 atoms): 403 to 913 s each on 16 vCPUs (AMD EPYC, Intel Xeon)."]}